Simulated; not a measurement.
{"formula": "Sr2InF7", "space_group": "P2_1/c", "property": "spin–orbit splittings at the band edges", "method": {"name": "r²SCAN with spin–orbit coupling", "program": "dft", "known_error": "In our tests on 11 semiconductors with no atom heavier than tellurium, r²SCAN's split-off energies were typically 5% under the measured ones (in Carrier and Wei, arXiv:cond-mat/0403409), while its gaps are usually too narrow, and its spin splittings have had only one test against measurement (Sakano et al., arXiv:1205.3005)."}, "notes": ["The bands, and so the gap, were made self-consistent with spin–orbit coupling, with no atom moved.", "The crystal has an inversion, which with time reversal keeps every level twofold, so no band's spins are split.", "Coordinates of k are in the reciprocal axes of the conventional cell.", "The remaining notes are on the crystal's structure and ground state.", "The gap of a halide in r²SCAN is typically 25 to 35% too narrow, by our tests."], "structure": {"cell": {"a": 5.46, "b": 12.288, "c": 8.302, "beta": 90.65}, "sites": [["Sr", "4e", 0.2366, 0.0622, 0.3244], ["Sr", "4e", 0.2359, 0.7211, 0.4457], ["In", "4e", 0.2795, 0.1251, 0.7874], ["F", "4e", 0.0126, 0.2448, 0.3065], ["F", "4e", 0.0139, 0.1043, 0.5899], ["F", "4e", 0.2003, 0.5419, 0.2879], ["F", "4e", 0.2079, 0.1414, 0.0348], ["F", "4e", 0.368, 0.5729, 0.6256], ["F", "4e", 0.4941, 0.1042, 0.5745], ["F", "4e", 0.4947, 0.229, 0.2981]], "relaxed_in": "r²SCAN", "starting_structure": "a measured one from the Crystallography Open Database"}, "values": {"r²SCAN_gap_without_the_coupling_eV": 6.03, "r²SCAN_gap_with_the_coupling_eV": 6.04, "valence_top_at": "near k = (0.25, 0, 0)", "conduction_bottom_at": "Γ", "valence_spin_splitting_meV": 0, "valence_spin_splitting_coefficient_α_eV_Å": 0, "conduction_spin_splitting_meV": 0, "conduction_spin_splitting_coefficient_α_eV_Å": 0}, "ground_state": {"method": "r²SCAN", "program": "dft", "energy_above_hull_meV_per_atom": 0, "magnetic_order": "none"}, "notes_on_the_results": {"notes": ["Without the coupling, neither edge is a threefold level that lies clear of the other bands, so no split-off energy is given."]}, "run_times": {"this_property": ["r²SCAN+SOC single point with band energies (40 atoms, 24 k-points, with a search for the band edges over many further k-points): 56 s on 16 vCPUs (AMD EPYC)."]}}